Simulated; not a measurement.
{"formula": "Ba2NH", "space_group": "R-3m", "property": "surface energy and band edges", "of": {"face": "(1 0 -1 4)", "termination": "Ba, with NH at 0.13 Å beneath it as cut"}, "method": {"name": "r²SCAN on a slab, with HSE06 for the band edges that are marked so", "program": "dft", "known_error": "In our tests on ten faces, ionisation energies were on average 0.4 eV off in HSE06 and 0.8 in r²SCAN, and up to 1.1 and 1.7 too low (MgO), and seven faces' affinities 0.3 and 0.4 eV off on average, and up to 0.9 and 1.2; the surface energy is untested."}, "notes": ["The cut breaks 6.0 Ba–H (3.03 Å) and 6.0 Ba–N (2.76 Å) bonds per nm², for the two new faces together.", "The slab is bare and stoichiometric. A learned potential (PET-OMat) chose its cut and starting positions, from which r²SCAN relaxed it, with its middle held. A reconstruction may have been missed.", "The remaining notes are on the crystal's structure and ground state.", "A real form can lie above another if it is made at high pressure or temperature. DFT can also misrank two forms, as r²SCAN puts rutile above anatase, and hcp Co above bcc.", "The gap in r²SCAN is typically 20 to 30% too narrow, by our tests."], "values": {"surface_energy_J_per_m2": 0.32, "ionisation_energy_eV": 2.34, "electron_affinity_eV": 0.99, "ionisation_energy_hse06_eV": 2.7, "electron_affinity_hse06_eV": 0.72, "gap_at_face_eV": 1.35, "tensile_surface_stress_averaged_over_directions_N_per_m": 0.8, "outer_atoms_move_out_from_slab_middle_A": {"Ba": -0.04}}, "structure": {"cell": {"a": 4.008, "c": 20.714}, "sites": [["Ba", "6c", 0, 0, 0.2609], ["N", "3a", 0, 0, 0], ["H", "3b", 0, 0, 0.5]], "relaxed_in": "r²SCAN", "starting_structure": "a measured one from the Crystallography Open Database", "slab": {"atoms": 28, "thickness_A": 20.2, "surface_cell": {"a": 4.01, "b": 8.31, "gamma": 90.0}}}, "ground_state": {"method": "r²SCAN", "program": "dft", "energy_above_hull_meV_per_atom": 13, "magnetic_order": "none"}, "notes_on_the_results": {"notes": ["The remaining notes are on the crystal's structure and ground state.", "The crystal lies 13 meV per atom above another structure of this formula, one from OQMD in space group P-3m1."]}, "run_times": {"this_property": ["The learned potential PET-OMat, first guess at the structure, which DFT may not use (4 atoms): 8 s on 4 vCPUs (AMD EPYC).", "The learned potential PET-OMat, screening and relaxations of candidate slabs, 3 runs (at most 128 atoms): from 23 s (1 face) to 2.2 min (13 faces) on 16 vCPUs, summing to 3.4 min.", "r²SCAN relaxation in a fixed cell, 6 runs (cell with vacuum): from 9 s (20 atoms, 8 k-points, 6 steps) to 57 s (56 atoms, 12 k-points, 4 steps) on 16 vCPUs, summing to 2.2 min.", "r²SCAN single point, 9 runs: from 8 s (4 atoms, 135 k-points) to 43 s (28 atoms, 15 k-points, cell with vacuum) on 4 vCPUs (Intel Xeon), summing to 3.1 min.", "r²SCAN single point, 3 runs (cell with vacuum): from 21 s (40 atoms, 8 k-points) to 31 s (56 atoms, 14 k-points) on 16 vCPUs (Intel Xeon), summing to 75 s.", "r²SCAN single point with band energies, 3 runs (cell with vacuum): from 19 s (24 atoms, 15 k-points, bands at 26 k-points) to 73 s (56 atoms, 14 k-points, bands at 21 k-points) on 16 vCPUs (Intel Xeon), summing to 2.0 min.", "r²SCAN single point with band energies, 2 runs (4 atoms, bands at 1 k-point): 5 s (196 k-points) and 5 s (75 k-points) on 4 vCPUs (Intel Xeon).", "HSE06 single point with band energies (4 atoms, 196 k-points, bands at 5 k-points): 13 s on 16 vCPUs (AMD EPYC).", "HSE06 single point, 3 runs (cell with vacuum): from 16 s (16 atoms, 6 k-points) to 2.8 min (40 atoms, 8 k-points) on 16 vCPUs (Intel Xeon), summing to 3.7 min.", "Together these used 3.6 vCPU-hours.", "These runs were for 3 cuts of its faces together."]}}